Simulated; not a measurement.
{"formula": "SrLa3Rh8", "space_group": "R3m", "property": "optical response and colour of a metal", "method": {"name": "r²SCAN", "program": "dft", "known_error": "In our tests on 21 metals, its reflectance near 633 nm missed the measured one by 4 percentage points in the median, but by 19 to 28 in copper, TiN and AuAl₂, and in an earlier test by 38 in VN."}, "notes": ["The spectrum is that of independent particles, without local fields or spin–orbit coupling. The free electrons' damping isn't calculated, but taken as 0.1 eV. The transitions between bands are smeared by 0.1 eV, and their lifetimes, which would smooth peaks and dips, are left out.", "A reflectance is a flat surface's at normal incidence, and the colour is that of its mirror reflection in daylight. They and ε are means over polarisations. The film is free-standing and has that mean ε, and the sunlight is AM1.5G. The sphere is far smaller than the wavelength, and a value for a range is a mean over photon energy. The dip is the lowest clear local minimum from 390 to 750 nm, and its place is only rough.", "r²SCAN misplaces the f levels of La, so the transitions from or to them are unreliable.", "The lowest plasmon is taken as the first energy at which ε₁ rises through zero with an ε₂ under 2, or under 5 if that zero is sharp. The strongest peak of energy loss can lie far higher. Over 8 eV ε₁ often grazes zero, so the plasmon can be many eV wide, and another zero could have counted. Its energy hasn't been tested against measurement."], "structure": {"cell": {"a": 5.417, "c": 26.538}, "sites": [["Sr", "3a", 0, 0, 0], ["La", "3a", 0, 0, 0.1239], ["La", "3a", 0, 0, 0.5011], ["La", "3a", 0, 0, 0.627], ["Rh", "3a", 0, 0, 0.3129], ["Rh", "3a", 0, 0, 0.813], ["Rh", "9b", 0.166, 0.834, 0.3971], ["Rh", "9b", 0.1674, 0.8326, 0.8956]], "relaxed_in": "r²SCAN", "starting_structure": "a calculated one from the Alexandria database"}, "values": {"unscreened_plasma_energy_of_free_electrons_eV": 3.72, "least_unscreened_plasma_energy_over_polarisations_eV": 3.55, "polarisation_of_plasmon_and_onset": "none, as they are those of the mean ε", "lowest_plasmon_eV": 9.91, "interband_onset_eV": null, "reflectance_percent": {"450 nm": 51, "550 nm": 58, "633 nm": 66, "650 nm": 67}, "permittivity_at_633_nm": {"ε1": -10, "ε2": 22}, "dip_in_reflectance": {"wavelength_nm": 480, "reflectance_percent": 49}, "interband_ε2": {"0.5 eV": 49, "0.75 eV": 57, "1 eV": 58, "1.25 eV": 45, "1.5 eV": 43, "2 eV": 21, "3 eV": 17, "5 eV": 8.8}, "plasmonic_quality_−ε1/ε2_at_633_nm": 0.47, "colour_CIELAB": {"L*": 81, "a*": 5, "b*": 8, "C*": 9}, "sunlight_absorbed_by_an_opaque_piece_percent": 37, "daylight_through_a_10_nm_film_percent": 25, "width_of_hyperbolic_range_eV": 0.0, "absorption_of_a_small_sphere_in_water_um2_per_um3": {"400 to 700 nm": 15, "700 to 1350 nm": 3.2}, "mean_interband_ε2_from_800_to_2500_nm": 50}, "ground_state": {"method": "r²SCAN", "program": "dft", "energy_above_hull_meV_per_atom": 0, "magnetic_order": "none"}, "notes_on_the_results": {"notes": ["The free electrons' plasma energy is 3.72 eV (3.8 across c and 3.6 along c). The mean ε₁ first rises through zero at 0.58 eV, but with an ε₂ of 55 that is too damped to count as a plasmon. The lowest zero that is sharp, or has little loss, is the plasmon at 9.91 eV.", "The mean ε₂ of the transitions between bands is already over 1 at 0.3 eV, the lowest energy that is looked at, so no onset is given. A clear window, in which it stays under 1 just above the plasmon, is looked for only where the plasmon lies under 5 eV.", "The absorption of a small sphere of it in water has no strong, clear peak between 0.5 and 5 eV, but rises to 59 μm² per μm³ by 5 eV. The sphere's plasmon needs ε₁ near −3.5 and a small ε₂."]}, "run_times": {"this_property": ["r²SCAN single point with independent-particle optics (12 atoms, 256 k-points, 238 bands, k·p interpolation between the k-points): 4.2 min on 4 vCPUs (AMD EPYC)."]}}